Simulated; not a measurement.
{"formula": "Mn7W(PO4)12", "space_group": "P1", "property": "relaxed structure and formation energy", "method": {"name": "r²SCAN+U (U = 1.7 eV on Mn and 3 eV on W)", "program": "dft", "known_error": "On oxides and halides with a U in our tests, it missed measured formation enthalpies by 0.03 eV per atom and volumes by 1% on average. Its competing phases and elements may have used any of our builds. Put on one zero, their energies agreed within 0.13 meV per atom in nine of ten, but about one magnetic run in fifty ended in another state."}, "notes": ["A learned potential took the relaxation's first steps, and DFT finished it. No distortion of lower symmetry was looked for, except any that an order of spins or orbitals brings, so the crystal may be unstable against one.", "The values with spin–orbit coupling rest on a further run, with no atom moved and the spins started along c. All the others leave it out.", "The hull is built from a list of measured and predicted phases of these elements, in the same method. Most of those were relaxed by a learned potential and then loosely by DFT, which in a few left the potential's cell as it was.", "The energies of the metals with a U, and of O₂, F₂ and Cl₂, each have a shift that is fitted to measured formation enthalpies.", "The states at the Fermi level are averaged over about 0.1 eV.", "A label such as Mn1 counts that element's sites, in the structure's order.", "The formation energy is relative to Mn's fitted energy, W's fitted energy, black P (measured enthalpies usually start from red P or else from white P, which lies higher) and O₂'s fitted energy.", "The formation energy isn't corrected for spin–orbit coupling.", "r²SCAN+U can choose the wrong magnetic order, or give one to a crystal that really has none."], "caution": "Some of these results are doubtful; see the notes after them.", "structure": {"cell": {"a": 8.159, "b": 8.399, "c": 11.45, "alpha": 89.88, "beta": 89.31, "gamma": 89.89}, "sites": [["Mn", "1a", 0, 0, 0], ["Mn", "1a", -0.0011, 0.5026, 0.2618], ["Mn", "1a", 0.0061, 0.0632, 0.492], ["Mn", "1a", 0.4994, 0.0049, 0.2623], ["Mn", "1a", 0.506, 0.5594, 0.4953], ["Mn", "1a", 0.502, 0.5019, 0.9934], ["Mn", "1a", 0.9969, 0.563, 0.7654], ["W", "1a", 0.4998, 0.0634, 0.7579], ["P", "1a", 0.1315, 0.9109, 0.7327], ["P", "1a", 0.14, 0.6465, 0.0247], ["P", "1a", 0.2158, 0.7833, 0.3677], ["P", "1a", 0.2862, 0.2831, 0.3881], ["P", "1a", 0.3527, 0.1523, 0.0313], ["P", "1a", 0.3598, 0.4308, 0.735], ["P", "1a", 0.643, 0.6456, 0.2281], ["P", "1a", 0.6453, 0.9088, 0.5132], ["P", "1a", 0.7232, 0.778, 0.8755], ["P", "1a", 0.7897, 0.2866, 0.8921], ["P", "1a", 0.8566, 0.4144, 0.5277], ["P", "1a", 0.8622, 0.1482, 0.2366], ["O", "1a", 0.021, 0.0093, 0.6545], ["O", "1a", 0.026, 0.5968, 0.9251], ["O", "1a", 0.0653, 0.7026, 0.3177], ["O", "1a", 0.0853, 0.8124, 0.0652], ["O", "1a", 0.1092, 0.9548, 0.8597], ["O", "1a", 0.1205, 0.5291, 0.1257], ["O", "1a", 0.1293, 0.7312, 0.7145], ["O", "1a", 0.1607, 0.9011, 0.462], ["O", "1a", 0.1792, 0.1045, 0.065], ["O", "1a", 0.1808, 0.4216, 0.7734], ["O", "1a", 0.1833, 0.4042, 0.3233], ["O", "1a", 0.1894, 0.2019, 0.4892], ["O", "1a", 0.3125, 0.8632, 0.2659], ["O", "1a", 0.3138, 0.9572, 0.7018], ["O", "1a", 0.3267, 0.6628, 0.4277], ["O", "1a", 0.3212, 0.6485, 0.9861], ["O", "1a", 0.3451, 0.1634, 0.2953], ["O", "1a", 0.3625, 0.3333, 0.0355], ["O", "1a", 0.3795, 0.5391, 0.6299], ["O", "1a", 0.3899, 0.1016, 0.9022], ["O", "1a", 0.4136, 0.2579, 0.6997], ["O", "1a", 0.4368, 0.3608, 0.4411], ["O", "1a", 0.4777, 0.478, 0.8314], ["O", "1a", 0.4788, 0.0616, 0.1032], ["O", "1a", 0.5245, 0.5463, 0.155], ["O", "1a", 0.5254, 0.9601, 0.4195], ["O", "1a", 0.5759, 0.8649, 0.8165], ["O", "1a", 0.5966, 0.7464, 0.5606], ["O", "1a", 0.6126, 0.0279, 0.6166], ["O", "1a", 0.6172, 0.6049, 0.3569], ["O", "1a", 0.621, 0.8263, 0.2109], ["O", "1a", 0.6557, 0.6616, 0.9649], ["O", "1a", 0.6784, 0.4508, 0.564], ["O", "1a", 0.6801, 0.3536, 0.9896], ["O", "1a", 0.6819, 0.1448, 0.2772], ["O", "1a", 0.6834, 0.1666, 0.8194], ["O", "1a", 0.8129, 0.9065, 0.9414], ["O", "1a", 0.8209, 0.6088, 0.1937], ["O", "1a", 0.8192, 0.7078, 0.7719], ["O", "1a", 0.8254, 0.918, 0.4801], ["O", "1a", 0.8456, 0.4037, 0.7992], ["O", "1a", 0.8736, 0.2326, 0.5428], ["O", "1a", 0.8805, 0.0301, 0.1363], ["O", "1a", 0.8861, 0.4606, 0.4009], ["O", "1a", 0.9106, 0.3157, 0.1963], ["O", "1a", 0.9353, 0.1999, 0.9423], ["O", "1a", 0.9743, 0.5093, 0.6048], ["O", "1a", 0.9812, 0.0995, 0.334]], "relaxed_in": "r²SCAN+U (U = 1.7 eV on Mn and 3 eV on W)", "before_relaxation": {"source": "a calculated one from the Alexandria database", "space_group": "P1", "cell": {"a": 8.313, "b": 8.536, "c": 11.708, "alpha": 89.93, "beta": 89.42, "gamma": 89.88}, "sites": [["Mn", "1a", 0, 0, 0], ["Mn", "1a", 0.0003, 0.5028, 0.2652], ["Mn", "1a", 0.0059, 0.0632, 0.4934], ["Mn", "1a", 0.4975, 0.0016, 0.2647], ["Mn", "1a", 0.5024, 0.56, 0.4943], ["Mn", "1a", 0.5029, 0.5007, 0.9936], ["Mn", "1a", 0.9976, 0.5635, 0.7684], ["W", "1a", 0.4995, 0.0618, 0.7614], ["P", "1a", 0.1309, 0.9114, 0.7347], ["P", "1a", 0.1396, 0.6464, 0.0265], ["P", "1a", 0.2165, 0.7815, 0.3721], ["P", "1a", 0.2858, 0.2827, 0.3879], ["P", "1a", 0.3536, 0.1501, 0.0326], ["P", "1a", 0.3602, 0.4306, 0.7367], ["P", "1a", 0.6417, 0.6447, 0.2312], ["P", "1a", 0.6436, 0.9093, 0.5158], ["P", "1a", 0.7239, 0.7778, 0.8785], ["P", "1a", 0.79, 0.2857, 0.8912], ["P", "1a", 0.858, 0.416, 0.5288], ["P", "1a", 0.8626, 0.1469, 0.238], ["O", "1a", 0.0248, 0.0116, 0.6572], ["O", "1a", 0.0276, 0.5938, 0.9287], ["O", "1a", 0.0663, 0.7047, 0.3199], ["O", "1a", 0.0873, 0.812, 0.0661], ["O", "1a", 0.1069, 0.9543, 0.8599], ["O", "1a", 0.1184, 0.5309, 0.1267], ["O", "1a", 0.128, 0.733, 0.7158], ["O", "1a", 0.1604, 0.8998, 0.4643], ["O", "1a", 0.1805, 0.1053, 0.0639], ["O", "1a", 0.1824, 0.422, 0.7732], ["O", "1a", 0.1889, 0.4053, 0.3215], ["O", "1a", 0.1895, 0.206, 0.4884], ["O", "1a", 0.312, 0.8585, 0.2715], ["O", "1a", 0.313, 0.9549, 0.7068], ["O", "1a", 0.3151, 0.6584, 0.4367], ["O", "1a", 0.3195, 0.6488, 0.9908], ["O", "1a", 0.3437, 0.1636, 0.297], ["O", "1a", 0.3636, 0.3298, 0.0358], ["O", "1a", 0.3817, 0.5348, 0.6321], ["O", "1a", 0.3931, 0.0973, 0.9061], ["O", "1a", 0.4122, 0.2571, 0.7053], ["O", "1a", 0.4359, 0.359, 0.4408], ["O", "1a", 0.4754, 0.4822, 0.8316], ["O", "1a", 0.4757, 0.0597, 0.1054], ["O", "1a", 0.5282, 0.5441, 0.1568], ["O", "1a", 0.5278, 0.9618, 0.422], ["O", "1a", 0.5791, 0.8637, 0.8185], ["O", "1a", 0.5945, 0.7472, 0.561], ["O", "1a", 0.6078, 0.0263, 0.6183], ["O", "1a", 0.6134, 0.6043, 0.3569], ["O", "1a", 0.6215, 0.8233, 0.2095], ["O", "1a", 0.6564, 0.6635, 0.9669], ["O", "1a", 0.6807, 0.4518, 0.5622], ["O", "1a", 0.6828, 0.3521, 0.9878], ["O", "1a", 0.6839, 0.1441, 0.2762], ["O", "1a", 0.6851, 0.1664, 0.8194], ["O", "1a", 0.8106, 0.9061, 0.9446], ["O", "1a", 0.8191, 0.609, 0.1977], ["O", "1a", 0.8192, 0.7083, 0.7766], ["O", "1a", 0.8227, 0.917, 0.4865], ["O", "1a", 0.8464, 0.4015, 0.7997], ["O", "1a", 0.8739, 0.236, 0.546], ["O", "1a", 0.8824, 0.0322, 0.1375], ["O", "1a", 0.8909, 0.4612, 0.4045], ["O", "1a", 0.9095, 0.3144, 0.1994], ["O", "1a", 0.9342, 0.2004, 0.9417], ["O", "1a", 0.9722, 0.511, 0.6062], ["O", "1a", 0.9784, 0.0955, 0.3342]]}}, "values": {"formation_energy_eV_per_atom": -2.146, "energy_above_hull_meV_per_atom": 51, "band_gap_eV": 0.0, "states_at_fermi_level_per_eV_per_atom": 0.23, "unenhanced_sommerfeld_coefficient_mJ_per_K2_per_mol_of_atoms": 0.54, "density_g_per_cm3": 3.61, "volume_Å3_per_atom": 11.54, "magnetic_order": "ferrimagnetic", "kind_of_order_is_decided_in_this_method": false, "net_moment_μB_per_formula_unit": 5.0, "band_gap_with_spin_orbit_eV": 0.0, "states_at_fermi_level_with_spin_orbit_per_eV_per_atom": 0.23, "dimensions_of_bonding": 3, "is_polar": true, "nearest_neighbours_Å": {"P–O": 1.51, "Mn–O": 1.85, "W–O": 1.88}, "neighbours": {"Mn1, Mn2, Mn4, Mn5 and Mn7": "6 O at 1.85 to 1.94 Å [MnO₆ octahedron, angles 85 to 96°]", "Mn3 and Mn6": "6 O at 1.85 to 1.92 Å [MnO₆ octahedron, angles 85 to 96°]", "W": "6 O (3 at 1.88 and 3 at 1.90 Å) [WO₆ octahedron]", "P1, P2, P3, P4, P5, P6, P7, P8, P9, P10, P11 and P12": "4 O at 1.51 to 1.58 Å", "O1, O2, O3, O4, O5, O6, O7, O8, O9, O10, O11, O12, O13, O15, O16, O17, O18, O19, O22, O23, O24, O25, O26, O28, O30, O31, O32, O33, O34, O35, O37, O38, O39, O40, O41, O42, O43, O44, O45, O46, O47 and O48": "1 P at 1.51 to 1.55 Å and 1 Mn at 1.85 to 1.94 Å (P–O–Mn 132 to 164°)", "O14, O20, O21, O27, O29 and O36": "1 P at 1.56 to 1.58 Å and 1 W at 1.88 to 1.90 Å (P–O–W 144 to 162°)"}, "lowest_mixture_of_other_formulas": [{"formula": "MnP2O7", "space_group": "P-1", "share_of_atoms": 0.588, "formation_energy_eV_per_atom": -2.249, "structure_is_from": "the Materials Project"}, {"formula": "MnPO4", "space_group": "P2_1/c", "share_of_atoms": 0.265, "formation_energy_eV_per_atom": -2.34, "structure_is_by_analogy": true}, {"formula": "W2O3(PO4)2", "space_group": "Pnma", "share_of_atoms": 0.11, "formation_energy_eV_per_atom": -2.304, "structure_is_from": "the Materials Project"}, {"formula": "O2", "share_of_atoms": 0.037}], "energy_above_that_mixture_meV_per_atom": 51}, "notes_on_the_results": {"notes": ["Through its 6 O, each Mn shares corners with 6 P. Through its 6 O, W shares corners with 6 P. Through its 4 O, each P shares corners with 3 to 4 Mn and 0 to 1 W.", "No other structure of this formula was found to lie lower.", "The magnetic order is undecided, since the lowest states are too close to rank with confidence.", "Occupations of the d shells' natural orbitals, out of 1 for each spin, with U = 1.7 eV on Mn and 3 eV on W: Mn1, majority 0.99 × 3, 0.44, 0.42 and minority 0.31, 0.30, 0.15, 0.14, 0.13; Mn2, majority 0.99 × 2, 0.98, 0.45, 0.43 and minority 0.30 × 2, 0.14 × 2, 0.13; Mn3, majority 0.99 × 3, 0.45, 0.44 and minority 0.30 × 2, 0.14, 0.13, 0.12; Mn4, majority 0.99 × 3, 0.48, 0.45 and minority 0.30, 0.29, 0.14, 0.12, 0.11. Other sites are left out.", "The electrons with a U may settle in several states, and this is the lowest that a search found in this cell.", "Any gap is under 0.05 eV. Its Fermi level lies about 0.1 eV below a gap of about 1.7 eV, with 2 holes between them for every 68 atoms. A functional without exact exchange, or a high symmetry, can spread out a carrier that the real crystal traps.", "The crystal comes out as a metal with its U, which suits insulators: a U favours moments, and an order of charges or orbitals that would open a gap can be missed."]}, "run_times": {"relaxation_and_ground_state": ["The learned potential PET-OMat, first guess at the structure, which DFT may not use (68 atoms): 45 s on 4 vCPUs (AMD EPYC).", "r²SCAN+U single point, 75 runs: from 16 s (68 atoms, 8 k-points, spin-polarised, light settings) to 12 min (136 atoms, 60 k-points, spin-polarised) on 16 vCPUs, summing to 2.8 h.", "r²SCAN+U search for the lowest filling of the orbitals, 2 runs (68 atoms, 4 k-points, spin-polarised, light settings): 51 s to 5.2 min each on 16 vCPUs (AMD EPYC).", "r²SCAN+U relaxation, 5 runs (spin-polarised): from 5.4 min (68 atoms, 60 k-points, 9 steps) to 16 min (136 atoms, 30 k-points, 10 steps) on 16 vCPUs (AMD EPYC), summing to 49 min.", "r²SCAN+U single point with band energies, 2 runs (68 atoms, 120 k-points, spin-polarised): 5.1 min (bands at 14 k-points) and 7.6 min (bands at 132 k-points) on 16 vCPUs.", "r²SCAN+U single point with density of states (68 atoms, 24 k-points, 192-point k-mesh for the density of states, spin-polarised): 3.9 min on 16 vCPUs (AMD EPYC).", "r²SCAN+U+SOC single point with density of states (68 atoms, 24 k-points, 192-point k-mesh for the density of states): 19 min on 16 vCPUs (Intel Xeon).", "Together these used 70 vCPU-hours."]}}